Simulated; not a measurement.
{"formula": "Ba3Al10GeO20", "space_group": "C2/m", "property": "band gap", "method": {"name": "HSE06, without phonons or spin–orbit coupling, but for the values that name the coupling", "program": "dft"}, "notes": ["Coordinates of k are in the reciprocal axes of the conventional cell."], "structure": {"cell": {"a": 15.6, "b": 11.344, "c": 4.956, "beta": 107.66}, "sites": [["Ba", "2a", 0, 0, 0], ["Ba", "4i", 0.2785, 0, 0.2527], ["Al", "4h", 0, 0.366, 0.5], ["Al", "8j", 0.1359, 0.2888, 0.1656], ["Al", "8j", 0.1466, 0.14, 0.6609], ["Ge", "2b", 0, 0.5, 0], ["O", "4i", 0.1056, 0, 0.5364], ["O", "4i", 0.4376, 0, 0.6157], ["O", "8j", 0.0693, 0.3809, 0.8922], ["O", "8j", 0.0855, 0.2569, 0.4387], ["O", "8j", 0.138, 0.1526, 0.0039], ["O", "8j", 0.2392, 0.3572, 0.3091]], "relaxed_in": "r²SCAN", "starting_structure": "a guess, made by putting other elements into another crystal's structure, and relaxing or resizing it with learned potentials"}, "values": {"band_gap_eV": 6.27, "gap_type": "indirect", "valence_top_at": "zone-boundary point k = (1, 0, 0)", "conduction_bottom_at": "Γ", "least_direct_gap_eV": 6.38, "least_direct_gap_at": "Γ", "band_gap_with_spin_orbit_eV": 6.27}, "ground_state": {"method": "r²SCAN", "program": "dft", "energy_above_hull_meV_per_atom": 0, "band_gap_eV": 5.24, "magnetic_order": "none"}, "notes_on_the_results": {"notes": ["Spin–orbit coupling doesn't change the gap in r²SCAN on this structure, and so is taken not to change HSE06's."], "on_the_method": {"known_error": "In our tests on 19 crystals other than halides to which it gave over 6 eV, HSE06 missed the measured gap, mostly an edge of absorption, by 0.65 eV on average, and was usually too narrow."}}, "run_times": {"this_property": ["HSE06 single point with band energies (34 atoms, 18 k-points, bands at 4 k-points): 30 s on 16 vCPUs (AMD EPYC).", "r²SCAN+SOC single point with band energies (34 atoms, 24 k-points, with a search for the band edges over many further k-points): 40 s on 16 vCPUs (AMD EPYC).", "Together these used 19 vCPU-minutes.", "Of these, the runs added for a study of the band edges with spin–orbit coupling (methods run: r²SCAN+SOC) used 11 vCPU-minutes.", "A calculation may also rest on runs that weren't added for it."]}}